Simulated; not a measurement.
{"formula": "SeF", "space_group": "P1", "property": "electric field gradients and quadrupole couplings", "method": {"name": "r²SCAN+rVV10", "program": "dft", "known_error": "In our tests on 74 crystals, 83 quadrupole couplings of various elements lay typically 10% from the measured ones, and within 25% four times in five, though small ones can be far off."}, "notes": ["The gradients are for atoms at rest. Vzz is the tensor's principal value of largest size. A site's number counts its element's sites in the structure's order.", "The remaining notes are on the crystal's structure and ground state.", "The gap of a halide in r²SCAN+rVV10 is typically 25 to 35% too narrow, by our tests."], "caution": "The crystal's structure or ground state is in some doubt; see the notes after the results.", "structure": {"cell": {"a": 4.871, "b": 4.538, "c": 7.569, "alpha": 100.03, "beta": 103.29, "gamma": 98.06}, "sites": [["Se", "1a", 0, 0, 0], ["Se", "1a", 0.1089, 0.6205, 0.666], ["Se", "1a", 0.4187, 0.0013, 0.233], ["Se", "1a", 0.6628, 0.6648, 0.0945], ["F", "1a", 0.1384, 0.4414, 0.4505], ["F", "1a", 0.4356, 0.895, 0.6951], ["F", "1a", 0.7475, 0.4046, 0.6141], ["F", "1a", 0.944, 0.8885, 0.5719]], "relaxed_in": "r²SCAN+rVV10", "starting_structure": "a calculated one from the Alexandria database"}, "values": {"sites": {"Se1": {"Vzz_1e21_V_per_m2": -48.1, "asymmetry": 0.44}, "Se2": {"Vzz_1e21_V_per_m2": -23.8, "asymmetry": 0.32}, "Se3": {"Vzz_1e21_V_per_m2": -59.7, "asymmetry": 0.38}, "Se4": {"Vzz_1e21_V_per_m2": -64.0, "asymmetry": 0.32}, "F1": {"Vzz_1e21_V_per_m2": 22.8, "asymmetry": 0.1, "Vzz_axis": "towards a neighbouring Se"}, "F2": {"Vzz_1e21_V_per_m2": 16.0, "asymmetry": 0.16, "Vzz_axis": "towards a neighbouring Se"}, "F3": {"Vzz_1e21_V_per_m2": 16.4, "asymmetry": 0.16, "Vzz_axis": "towards a neighbouring Se"}, "F4": {"Vzz_1e21_V_per_m2": 25.0, "asymmetry": 0.17, "Vzz_axis": "towards a neighbouring Se"}}}, "ground_state": {"method": "r²SCAN+rVV10", "program": "dft", "energy_above_hull_meV_per_atom": 38, "magnetic_order": "none"}, "notes_on_the_results": {"notes": ["By Löwdin's projections, F1's p orbital along the axis of Vzz holds 1.61 electrons, and the two across it 1.94 each on average; F3's p orbital along the axis of Vzz holds 1.67 electrons, and the two across it 1.94 each on average; F4's p orbital along the axis of Vzz holds 1.58 electrons, and the two across it 1.94 each on average. These counts move charge from anions to cations, so they compare only between sites with like neighbours, and to about 0.03 electron. In our tests such counts followed large changes of a gradient, but not always those of about 10%.", "The remaining notes are on the crystal's structure and ground state.", "The crystal's relaxation moved far from the starting structure."]}, "run_times": {"this_property": ["r²SCAN+rVV10 single point with electric field gradients (8 atoms, 280 k-points): 15 s on 16 vCPUs (Intel Xeon).", "r²SCAN+rVV10 single point (8 atoms, 280 k-points): 18 s on 16 vCPUs (Intel Xeon).", "Together these used 8.8 vCPU-minutes."]}}